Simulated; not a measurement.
{"formula": "Cs3GaBr4", "space_group": "Pmn2_1", "property": "orbital make-up of the electronic states", "method": {"name": "r²SCAN+rVV10, with Löwdin's projections of the states", "program": "our DFT code", "known_error": "In our tests on 61 crystals, our DFT code and VASP agreed within 0.05 eV on a centre and 1 point on a share nine times in ten, but another choice of orbitals often changes a share by 10 to 60% of itself, and typically moves a centre by 0.1 eV, or by 0.3 for an early metal's d and 0.7 for a metal's p."}, "notes": ["Our DFT code projects the states on free atoms' orbitals, made orthogonal by Löwdin's method, and our own script averages over energy, so counts and shares are approximate.", "A shell's centre is the mean energy of the middle 80% of its filled states, over all its element's atoms, and its marks are the means around their 10% and 90% points. Its count includes its share of the bonds, so a formally empty shell has one too.", "Energies are from the valence-band top, and states are counted down to −17 eV. A shell may have gaps between its marks, so its centre is a mean and needn't be a level. Weight in a distant band can pull a mark far out, and the centre too.", "The shares of the highest filled and the lowest empty state are means over any states that are degenerate with them. Those within 0.3 eV can differ, since a flatter band nearby can outweigh that state.", "The rest of the states lies in shells that aren't named, such as most elements' outer s, or in no orbital, as between the atoms. Most metals' empty p shells aren't projected on, so their neighbours' counts and shares take in part of that weight.", "The empty d shell of Cs isn't projected on, so the other atoms' shares take in part of that weight.", "These states are calculated without spin–orbit coupling, which would split Br 4p and Cs 5p.", "The remaining notes are on the crystal's structure and ground state.", "The gap of a halide in r²SCAN+rVV10 is typically 25 to 35% too narrow, by our tests."], "values": {"filled_shells": {"Cs 5p": {"electrons_per_atom": 6.0, "centre_eV": -7.57, "lower_mark_eV": -7.8, "upper_mark_eV": -7.4}, "Ga 4s": {"electrons_per_atom": 1.9, "centre_eV": -3.02, "lower_mark_eV": -4.7, "upper_mark_eV": -0.2}, "Ga 4p": {"electrons_per_atom": 1.0, "centre_eV": null, "lower_mark_eV": null, "upper_mark_eV": -0.3}, "Br 4p": {"electrons_per_atom": 5.7, "centre_eV": -1.73, "lower_mark_eV": -2.8, "upper_mark_eV": -1.2}}, "shares_within_0.3_eV_of_the_valence_band_top_percent": {"Br 4p": 50, "Ga 4s": 37, "Ga 4p": 10, "the rest": 2}, "shares_within_0.3_eV_of_the_conduction_band_bottom_percent": {"Ga 4p": 62, "Br 4p": 8, "Ga 4s": 2, "the rest": 29}, "shares_of_the_highest_filled_state_percent": {"Br 4p": 50, "Ga 4s": 39, "Ga 4p": 10, "the rest": 1}, "shares_of_the_lowest_empty_state_percent": {"Ga 4p": 61, "Br 4p": 7, "Ga 4s": 2, "the rest": 30}}, "structure": {"cell": {"a": 13.695, "b": 7.111, "c": 7.117}, "sites": [["Cs", "2a", 0, 0.2201, 0], ["Cs", "4b", 0.2499, 0.2544, 0.4709], ["Ga", "2a", 0, 0.7331, 0.4928], ["Br", "2a", 0, 0.1162, 0.5021], ["Br", "2a", 0, 0.7185, 0.1103], ["Br", "4b", 0.238, 0.7538, 0.4713]], "relaxed_in": "r²SCAN+rVV10", "starting_structure": "a calculated one from the Alexandria database"}, "ground_state": {"method": "r²SCAN+rVV10", "program": "our DFT code", "energy_above_hull_meV_per_atom": 107, "magnetic_order": "none"}, "notes_on_the_results": {"notes": ["Part of Ga 4p lies far down, among the s bands, which pull its lower mark down to −14.1 eV, and can pull its centre too, which comes out at −3.26 eV, so neither is given as a value.", "The highest energy at which Cs 5p holds most of the states is −7.35 eV, and the next band begins 2.60 eV above that."]}, "run_times": {"this_property": ["Our DFT code, r²SCAN+rVV10 single point with density of states (16 atoms, 48 k-points, 256-point k-mesh for the density of states): 2.3 min on 16 vCPUs (Intel Xeon)."]}}